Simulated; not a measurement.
{"material": "amorphous Hf₅₄Zr₄₆ oxynitride with 50% N", "nominal_atomic_percent": {"Hf": 20.77, "N": 30.77, "O": 30.77, "Zr": 17.69}, "how_its_cells_were_made": "The learned potential PET-MAD-S 1.6 cooled 6 melts of about 100 atoms (starting temperature 4400 to 4500 K) at 97 to 290 K/ps, with its pressure corrected to DFT's, to 45% of their starting temperature, and then to 300 K in a few ps. VASP, in r²SCAN+rVV10 without spin, then relaxed each glass's atoms and volume at 0 K. Springs kept the hot anions from pairing. So fast a quench leaves more disorder than a real glass has, and the composition may really crystallise or unmix.", "cell": "Number 1 of 6. One cell's values scatter about the glass's.", "atoms_in_the_cell": {"Hf": 22, "N": 32, "O": 32, "Zr": 18}, "structure": {"method": "A learned potential's quench, last relaxed in r²SCAN+rVV10 by our DFT code.", "cubic_cell_side_angstrom": 11.102, "positions_angstrom": {"Hf": [[4.6, 3.84, 0.63], [10.7, 1.82, 9.59], [10.08, 9.58, 3.94], [1.4, 7.62, 3.92], [9.08, 1.42, 1.66], [7.74, 9.59, 6.17], [2.44, 6.0, 1.21], [6.02, 7.21, 6.9], [10.3, 4.27, 4.33], [7.52, 9.56, 2.06], [2.29, 1.55, 7.79], [4.91, 5.38, 3.66], [7.93, 4.34, 2.23], [4.64, 8.65, 4.3], [5.61, 4.11, 8.11], [7.48, 1.36, 7.69], [8.05, 9.78, 9.76], [10.58, 10.05, 0.16], [10.9, 10.59, 7.22], [9.41, 1.35, 4.91], [1.75, 4.2, 9.48], [2.73, 5.33, 6.69]], "N": [[7.85, 9.08, 4.16], [4.81, 8.75, 6.46], [3.74, 7.43, 0.47], [3.29, 4.88, 10.67], [8.47, 5.52, 0.17], [9.49, 5.46, 2.86], [1.44, 6.89, 5.91], [7.45, 5.01, 8.33], [9.23, 2.81, 3.25], [7.06, 8.63, 0.03], [2.04, 6.21, 8.52], [9.87, 6.32, 8.31], [6.27, 11.06, 6.48], [7.61, 2.64, 0.89], [2.2, 1.35, 2.9], [11.01, 0.22, 5.0], [6.86, 0.23, 9.23], [2.62, 3.58, 7.68], [10.84, 1.16, 0.6], [3.62, 8.69, 8.91], [7.09, 8.65, 8.25], [4.61, 5.84, 7.54], [1.86, 10.56, 6.82], [10.36, 7.55, 4.26], [5.78, 3.16, 9.93], [9.78, 8.18, 10.45], [8.83, 0.31, 6.61], [4.22, 1.86, 0.82], [1.74, 2.07, 9.9], [8.77, 2.56, 8.9], [1.43, 10.15, 10.93], [3.39, 4.46, 2.33]], "O": [[3.33, 10.48, 1.6], [10.88, 3.87, 9.05], [0.75, 5.81, 10.96], [9.54, 5.47, 5.77], [1.14, 4.17, 4.46], [5.91, 5.13, 1.64], [8.51, 10.83, 0.5], [4.37, 10.78, 4.4], [9.82, 9.2, 6.15], [0.84, 6.88, 2.11], [8.86, 0.12, 3.2], [5.59, 8.73, 2.44], [0.92, 9.53, 3.34], [3.91, 4.56, 5.12], [2.7, 8.96, 4.88], [7.96, 7.39, 6.18], [2.75, 1.71, 5.62], [4.17, 0.81, 7.76], [0.24, 1.4, 7.73], [0.45, 8.58, 7.91], [5.91, 6.4, 10.08], [10.03, 10.78, 9.3], [6.14, 2.72, 6.78], [5.78, 6.95, 4.77], [3.51, 7.0, 3.4], [6.3, 0.19, 1.74], [6.99, 4.95, 3.92], [7.78, 7.31, 2.19], [4.62, 10.79, 10.26], [4.82, 2.27, 3.92], [9.74, 3.02, 5.98], [9.77, 9.03, 1.89]], "Zr": [[3.33, 9.41, 10.97], [4.49, 0.7, 2.56], [4.88, 1.26, 5.79], [3.87, 6.67, 9.47], [5.94, 7.24, 0.9], [1.95, 0.97, 0.72], [9.85, 6.89, 1.41], [2.5, 8.62, 7.06], [9.4, 4.35, 7.64], [7.78, 3.74, 10.26], [1.92, 10.99, 4.61], [10.49, 7.25, 6.37], [8.07, 6.78, 9.61], [0.23, 7.13, 9.42], [5.21, 10.14, 8.26], [8.16, 6.85, 4.21], [5.95, 1.14, 10.95], [2.73, 3.08, 3.87]]}}, "density": {"method": "The volume that VASP's r²SCAN+rVV10 gave after the learned potential's quench.", "known_error": "It was 4% from the measured density (root mean square) in 45 oxide glasses and dense films.", "g_per_cm3": 7.92}, "thermal_conductivity": {"method": "Calculated by the harmonic theory of Allen and Feldman, in r²SCAN+rVV10 without spin, by our plane-wave PAW DFT code. That relaxed the cell's atoms again at its volume, to 0.003 eV/Å, and found its force constants by perturbation theory, at 500 eV and Γ. They were interpolated to 4×4×4 wavevectors, with the long-ranged forces of the Born charges. A mode's diffusivity sums its couplings to the others by the heat flux, and we gave that sum's delta function a Gaussian's standard deviation of 1.1 meV, which is four spacings of the lower half of the modes. The modes have Bose–Einstein statistics, and the structure is frozen at every temperature. Anharmonicity, the long free paths of sound waves, any electrons' heat and a film's interfaces are left out.", "known_error": "It usually reads low, and it failed its check on films. For about 55 bulk oxide glasses at room temperature, it gave a median 0.8 of the measured value, and 0.65 to 1.1 for eight in ten. About a quarter of those were measured as diffusivities, which we multiplied by our own heat capacities. For 19 oxide and nitride films the median was 0.8 too, but that range was 0.5 to 1.6, and it predicted the changes between one laboratory's films no better than assuming none. In–Zn and In–Ga–Zn oxides read 0.45 to 0.75, and no oxide of Hf or Zr could be checked. Other temperatures are nearly unchecked, and the cold values can be much lower still, as Si₃N₄'s was at 100 K.", "cautions": ["Some of these results are doubtful; see the notes after them."], "at_300_k_w_per_m_k": 0.845, "along_x_y_and_z_at_300_k_w_per_m_k": [0.804, 0.868, 0.862], "by_temperature_w_per_m_k": {"100 K": 0.404, "150 K": 0.566, "200 K": 0.69, "250 K": 0.78, "300 K": 0.845, "400 K": 0.925, "500 K": 0.97, "600 K": 0.996}, "notes_on_the_results": {"cautions": ["In this cell, the Bragg reflections are near or over our limit for a glass, so there may be some crystalline order."]}}, "dielectric_response": {"method": "Perturbation theory in r²SCAN+rVV10 by our DFT code, on a shifted 2×2×2 mesh, with the ions' part from the harmonic modes at Γ. One soft mode can dominate that part in a cell.", "known_error": "These weren't themselves checked against measurements. In 356 oxide cells both constants were a median 2% above those of a method in VASP, whose static constant erred by about 25% against measured oxides. That one was 1.6 to 1.8 times too high for five of nine films with much La or Zr, and only 0.4 to 0.6 of the four highest measured constants, those of Nb₂O₅, SrTa₂O₆, LaLuO₃ and a bismuth borate.", "electronic_dielectric_constant": 6.22, "static_dielectric_constant": 25.5, "mean_born_charges_e": {"Hf": 4.8, "N": -3.38, "O": -2.72, "Zr": 4.97}}, "notes_on_the_results": {"remarks": ["1 of the 6 melts showed Bragg peaks at first, and ended amorphous only when cooled again, faster."]}, "run_times": ["r²SCAN+rVV10 relaxation, perturbation theory with a field and Allen–Feldman sums in our DFT code (104 atoms): 906 s on 16 vCPUs (AMD EPYC)."]}